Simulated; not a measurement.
{"material": "amorphous SiO₂/largely crystalline HfO₂ with an oxide layer of 75% Nb and 25% Ca", "family": "dipole layers between amorphous silica and largely crystalline hafnia", "design": {"dopant": "Ca", "codopant": "Nb", "share": 75}, "added_cations_1e14_per_cm2": {"Ca": 1.81, "Nb": 5.44}, "method": "Learned potentials made this structure. NEP89 quenched the two films, and PET-MAD relaxed them, and then, with every mass set to 25 u, melted the middle of the stack at 5000 K, held it at 3200 K for 4.5 ps, cooled it to 1400 K in 9 ps and then to 100 K, and relaxed it. r²SCAN at 500 eV (PAW, Γ point, dipole correction) then relaxed it for up to 12 steps, towards 0.12 eV/Å. Atoms tagged 0 stayed where the potentials put them, and those tagged 2 moved as one body. The undoped stacks' and crystalline oxides' values were calculated beforehand in the DFT code, with the same PAW files. A threshold shift is the vacuum step of a blank, which is the same stack with a layer of HfO₂, less this stack's.", "check_against_measurements": "This method missed its check: for six elements, differences between mean shifts were 0.32 V off, where 0.25 was allowed and predicting no change gives 0.44. That supports a large change's direction, and not its size. The other quantities are unchecked. No measured shift was compared for Ca. No measured shift was compared for Nb.", "limits": "There is no silicon channel, gate metal or fixed charge, and the layer was put at the interface by hand. The potentials have no explicit long-range electrostatics. PET-MAD's energies favour large dipoles more than r²SCAN's do, so it probably exaggerates differences between layers. The slab's free faces can set its gap. The melt's height is fixed by an assumed volume for each oxide, which the added thickness mostly repeats.", "note": "This is one small glass. Its step scatters from glass to glass by 0.6 to 1.2 V, depending on the layer, so only the mean of many is a prediction. A state's shares are as the DFT code divides it among the atoms, and another division would give other shares.", "zero_of_the_shifts": "The blank only adds HfO₂ to HfO₂, which should shift nothing, yet its vacuum step lies 0.26 ± 0.05 V from that of the stack with no layer, for an unknown cause. So the zero of these shifts is unsure by about that much, and those from the blank were mostly more negative than the measured ones.", "threshold_shift_of_all_cells_V": {"mean": -0.289, "standard_error": 0.073, "cells": 126, "mean_from_the_stack_with_no_layer": -0.029}, "r2SCAN": {"vacuum_step_hafnia_less_silica_eV": -1.033, "slab_gap_eV": 3.501, "highest_filled_state_shares": {"Si": 0.0, "O": 0.94, "Hf": 0.02, "Nb": 0.02, "Ca": 0.01}, "lowest_empty_state_shares": {"Si": 0.02, "O": 0.29, "Hf": 0.01, "Nb": 0.68, "Ca": 0.0}, "threshold_shift_V": -0.746, "largest_force_left_eV_per_angstrom": 0.108, "dopants": {"Ca": {"effective_coordination_number": 4.43, "oxygen_bond_angstrom": 2.347, "share_of_its_oxygens_on_Si": 0.43, "share_of_its_oxygens_on_Hf": 0.57}, "Nb": {"effective_coordination_number": 4.82, "oxygen_bond_angstrom": 1.938, "share_of_its_oxygens_on_Si": 0.2, "share_of_its_oxygens_on_Hf": 0.52}}, "Si_O_Si_bridges": 43, "oxygens_on_one_Si": 10, "O_O_bonds": 0}, "structure_from_the_learned_potentials": {"cell_angstrom": [10.5, 10.5, 30.0], "elements": "Si O O Si O O O O O O O O O O Si O O O O Si O Si O Si O O O Si O O Si O Si Si O O O O O Si O O Si Si Si Si Si O O O O O O Si Si O O O Si Si Si Si O O O O O O Si Si O O O O O Hf O O Hf Hf O O O Hf Hf O Hf O Hf O O Hf O O O O O O O O O O Hf Hf O Hf O Hf Hf Hf O O Hf O O O O O O O O Hf O O O O O O Hf O O Hf O Hf Hf O Hf O Hf Hf Hf O O O O O O O Nb O O O Ca O O Nb Ca O Nb O Nb Nb O O O Nb O O O", "tags": "0110000011001011011111110101001001100110111010111110011011000011000001101222211212122212221112222212212111211111211122111211212112221111222121221111111111111111111111111", "positions_angstrom": [[5.218, 5.362, 8.21], [1.152, 5.498, 11.887], [8.036, 3.826, 9.52], [4.324, 3.213, 6.321], [1.137, 1.319, 6.136], [6.629, 0.207, 6.339], [0.399, 10.289, 8.291], [4.559, 6.758, 7.651], [1.921, 5.264, 9.42], [10.064, 3.261, 12.698], [2.836, 3.386, 5.679], [2.194, 7.564, 6.867], [0.784, 7.802, 10.075], [7.838, 1.337, 8.456], [2.054, 3.59, 9.455], [7.715, 6.613, 9.313], [4.456, 1.588, 6.45], [9.249, 9.531, 10.101], [1.218, 0.629, 16.548], [8.652, 10.467, 11.302], [5.419, 5.725, 9.792], [4.619, 9.632, 9.594], [0.921, 3.195, 10.55], [4.527, 1.912, 10.718], [0.028, 6.51, 5.718], [7.506, 9.611, 12.04], [10.154, 7.907, 7.872], [0.845, 6.158, 10.37], [5.563, 3.87, 5.445], [4.366, 4.037, 7.743], [9.652, 1.798, 13.278], [4.326, 9.26, 6.498], [7.028, 4.199, 6.146], [8.692, 5.296, 9.162], [7.258, 1.356, 16.667], [3.38, 8.829, 8.863], [7.637, 2.713, 6.355], [5.701, 8.452, 9.953], [4.661, 2.252, 12.316], [1.472, 2.885, 6.415], [6.988, 6.244, 16.191], [6.904, 7.056, 11.768], [6.416, 6.987, 10.23], [0.607, 7.782, 6.548], [2.428, 0.085, 17.426], [0.201, 0.11, 6.669], [6.939, 8.304, 12.85], [3.383, 2.856, 10.063], [9.807, 0.47, 12.326], [2.161, 3.25, 12.918], [4.247, 0.265, 10.718], [1.792, 2.91, 8.007], [9.182, 0.542, 6.358], [0.926, 3.858, 12.044], [7.467, 2.309, 9.7], [9.522, 5.233, 7.768], [5.88, 2.399, 9.974], [6.396, 4.235, 14.552], [10.381, 8.952, 9.104], [7.81, 1.194, 6.854], [5.103, 0.162, 6.891], [3.623, 8.076, 7.437], [9.84, 5.592, 10.235], [8.075, 1.429, 10.9], [5.194, 0.178, 8.499], [0.514, 9.245, 5.834], [6.644, 5.122, 7.442], [0.252, 3.848, 5.942], [9.777, 5.136, 6.181], [1.274, 0.38, 14.932], [8.923, 2.401, 18.936], [8.309, 4.967, 5.459], [5.443, 2.226, 18.745], [5.385, 8.516, 22.731], [5.386, 5.797, 22.546], [1.888, 7.051, 24.128], [1.887, 5.798, 22.546], [1.799, 2.384, 18.959], [8.848, 6.107, 20.438], [5.383, 1.796, 24.12], [7.072, 9.933, 20.807], [3.633, 0.503, 24.484], [5.458, 10.15, 18.689], [7.134, 9.634, 23.016], [0.135, 4.389, 23.034], [1.882, 3.271, 22.738], [3.65, 8.652, 19.211], [7.131, 2.943, 24.554], [8.882, 1.796, 24.122], [8.884, 3.274, 22.741], [8.912, 7.509, 18.878], [3.593, 3.526, 19.105], [3.708, 9.921, 20.826], [7.134, 8.198, 24.55], [1.878, 0.547, 22.533], [8.888, 5.802, 22.552], [8.881, 0.549, 22.533], [1.886, 8.518, 22.73], [0.08, 7.208, 20.673], [0.132, 2.942, 24.555], [5.383, 0.545, 22.532], [8.934, 10.001, 18.987], [3.634, 4.386, 23.026], [1.888, 0.992, 20.519], [8.942, 4.917, 18.606], [5.391, 6.18, 20.469], [3.636, 8.199, 24.549], [1.872, 6.115, 20.438], [7.073, 3.437, 19.126], [0.147, 3.454, 19.309], [7.148, 7.225, 20.593], [3.512, 4.663, 20.859], [5.385, 7.05, 24.129], [3.64, 7.196, 20.695], [7.103, 1.97, 20.632], [0.038, 4.685, 20.884], [7.131, 0.501, 24.489], [3.638, 5.754, 24.501], [3.686, 1.983, 20.593], [0.264, 8.722, 17.402], [2.704, 1.012, 14.404], [3.635, 9.634, 23.012], [7.325, 4.646, 20.833], [3.577, 1.225, 17.363], [7.136, 5.755, 24.506], [8.955, 3.875, 15.726], [8.886, 8.52, 22.738], [0.198, 9.933, 20.834], [8.865, 0.888, 20.425], [5.385, 3.27, 22.735], [0.143, 5.755, 24.51], [1.881, 1.796, 24.121], [5.232, 2.075, 15.292], [5.407, 0.848, 20.395], [7.16, 8.716, 19.008], [3.108, 9.124, 17.168], [0.136, 9.636, 23.014], [0.13, 0.501, 24.49], [8.888, 7.053, 24.135], [6.082, 8.058, 15.499], [7.134, 4.388, 23.032], [1.763, 4.843, 18.895], [3.632, 2.944, 24.55], [0.139, 8.199, 24.548], [3.875, 4.281, 14.606], [4.516, 6.709, 15.867], [7.324, 8.768, 16.981], [0.105, 1.41, 14.505], [0.0, 8.654, 19.196], [5.411, 4.738, 19.167], [6.743, 3.928, 17.054], [3.937, 4.19, 17.182], [1.792, 7.624, 16.094], [0.114, 2.003, 20.778], [1.858, 7.656, 19.045], [7.289, 2.821, 15.326], [9.296, 8.97, 15.735], [5.504, 8.403, 13.562], [5.432, 0.83, 16.887], [8.143, 1.921, 13.877], [5.118, 4.925, 16.003], [8.619, 5.441, 16.685], [5.242, 9.883, 15.858], [0.975, 9.326, 14.715], [7.827, 8.111, 14.219], [3.673, 2.579, 13.878], [9.928, 6.529, 16.114], [5.35, 7.597, 18.869], [1.916, 10.251, 18.95]]}, "structure_after_r2SCAN": {"cell_angstrom": [10.5, 10.5, 30.0], "elements": "Si O O Si O O O O O O O O O O Si O O O O Si O Si O Si O O O Si O O Si O Si Si O O O O O Si O O Si Si Si Si Si O O O O O O Si Si O O O Si Si Si Si O O O O O O Si Si O O O O O Hf O O Hf Hf O O O Hf Hf O Hf O Hf O O Hf O O O O O O O O O O Hf Hf O Hf O Hf Hf Hf O O Hf O O O O O O O O Hf O O O O O O Hf O O Hf O Hf Hf O Hf O Hf Hf Hf O O O O O O O Nb O O O Ca O O Nb Ca O Nb O Nb Nb O O O Nb O O O", "tags": "0110000011001011011111110101001001100110111010111110011011000011000001101222211212122212221112222212212111211111211122111211212112221111222121221111111111111111111111111", "positions_angstrom": [[5.218, 5.362, 8.21], [1.176, 5.513, 11.854], [8.042, 3.834, 9.512], [4.324, 3.213, 6.321], [1.137, 1.319, 6.136], [6.629, 0.207, 6.339], [0.399, 10.289, 8.291], [4.559, 6.758, 7.651], [1.93, 5.265, 9.395], [10.107, 3.29, 12.687], [2.836, 3.386, 5.679], [2.194, 7.564, 6.867], [0.795, 7.806, 10.056], [7.838, 1.337, 8.456], [2.071, 3.593, 9.448], [7.719, 6.616, 9.339], [4.456, 1.588, 6.45], [9.268, 9.542, 10.113], [1.305, 0.76, 16.542], [8.669, 10.492, 11.304], [5.422, 5.725, 9.792], [4.617, 9.639, 9.596], [0.956, 3.195, 10.555], [4.544, 1.926, 10.713], [0.028, 6.51, 5.718], [7.5, 9.643, 12.012], [10.154, 7.907, 7.872], [0.859, 6.163, 10.348], [5.563, 3.87, 5.445], [4.366, 4.037, 7.743], [9.697, 1.834, 13.276], [4.326, 9.26, 6.498], [7.028, 4.199, 6.146], [8.695, 5.302, 9.165], [7.324, 1.519, 16.676], [3.38, 8.829, 8.863], [7.637, 2.713, 6.355], [5.699, 8.457, 9.94], [4.702, 2.298, 12.302], [1.472, 2.885, 6.415], [7.034, 6.362, 16.151], [6.859, 7.087, 11.79], [6.408, 6.994, 10.241], [0.607, 7.782, 6.548], [2.518, 0.235, 17.424], [0.201, 0.11, 6.669], [6.937, 8.356, 12.848], [3.403, 2.863, 10.049], [9.816, 0.487, 12.342], [2.217, 3.304, 12.915], [4.253, 0.282, 10.716], [1.792, 2.91, 8.007], [9.182, 0.542, 6.358], [0.974, 3.879, 12.04], [7.479, 2.317, 9.695], [9.522, 5.233, 7.768], [5.893, 2.403, 9.96], [6.467, 4.362, 14.528], [10.381, 8.952, 9.104], [7.81, 1.194, 6.854], [5.103, 0.162, 6.891], [3.623, 8.076, 7.437], [9.853, 5.601, 10.224], [8.108, 1.457, 10.896], [5.194, 0.178, 8.499], [0.514, 9.245, 5.834], [6.644, 5.122, 7.442], [0.252, 3.848, 5.942], [9.777, 5.136, 6.181], [1.361, 0.462, 14.934], [9.012, 2.562, 18.936], [8.309, 4.967, 5.459], [5.541, 2.38, 18.73], [5.48, 8.726, 22.73], [5.481, 6.007, 22.546], [1.983, 7.262, 24.127], [1.982, 6.008, 22.546], [1.878, 2.551, 18.96], [8.932, 6.288, 20.433], [5.478, 2.006, 24.119], [7.168, 10.13, 20.805], [3.728, 0.713, 24.484], [5.544, 10.309, 18.702], [7.229, 9.844, 23.016], [0.23, 4.599, 23.033], [1.977, 3.481, 22.737], [3.749, 8.83, 19.23], [7.226, 3.153, 24.553], [8.977, 2.006, 24.122], [8.979, 3.484, 22.74], [9.005, 7.678, 18.877], [3.677, 3.698, 19.106], [3.799, 10.116, 20.833], [7.229, 8.408, 24.55], [1.973, 0.758, 22.532], [8.984, 6.012, 22.552], [8.976, 0.759, 22.533], [1.982, 8.728, 22.729], [0.172, 7.404, 20.668], [0.227, 3.153, 24.555], [5.478, 0.755, 22.532], [9.021, 10.171, 18.994], [3.729, 4.596, 23.026], [1.979, 1.176, 20.514], [8.994, 5.082, 18.59], [5.486, 6.352, 20.46], [3.731, 8.41, 24.548], [1.97, 6.297, 20.436], [7.159, 3.607, 19.124], [0.232, 3.621, 19.318], [7.241, 7.416, 20.595], [3.614, 4.859, 20.855], [5.48, 7.26, 24.128], [3.736, 7.385, 20.704], [7.188, 2.169, 20.636], [0.134, 4.88, 20.874], [7.226, 0.712, 24.488], [3.733, 5.965, 24.501], [3.781, 2.176, 20.581], [0.35, 8.875, 17.412], [2.79, 1.104, 14.419], [3.73, 9.844, 23.012], [7.41, 4.844, 20.83], [3.652, 1.387, 17.37], [7.231, 5.965, 24.506], [9.009, 4.009, 15.675], [8.981, 8.731, 22.738], [0.298, 10.134, 20.821], [8.95, 1.07, 20.421], [5.48, 3.48, 22.734], [0.238, 5.965, 24.509], [1.976, 2.006, 24.12], [5.301, 2.216, 15.29], [5.502, 1.031, 20.399], [7.256, 8.882, 19.005], [3.207, 9.28, 17.17], [0.231, 9.846, 23.014], [0.225, 0.711, 24.489], [8.983, 7.263, 24.134], [6.123, 8.19, 15.514], [7.229, 4.598, 23.031], [1.864, 5.014, 18.898], [3.727, 3.154, 24.55], [0.234, 8.409, 24.548], [3.931, 4.383, 14.579], [4.563, 6.836, 15.877], [7.414, 8.877, 16.982], [0.184, 1.466, 14.478], [0.09, 8.823, 19.201], [5.5, 4.895, 19.164], [6.826, 4.066, 17.031], [4.028, 4.312, 17.169], [1.907, 7.742, 16.162], [0.202, 2.197, 20.785], [1.958, 7.82, 19.045], [7.345, 2.937, 15.308], [9.379, 8.986, 15.703], [5.514, 8.51, 13.58], [5.504, 0.99, 16.911], [8.198, 1.983, 13.89], [5.18, 5.049, 15.968], [8.663, 5.553, 16.658], [5.343, 10.034, 15.885], [1.085, 9.402, 14.741], [7.848, 8.179, 14.201], [3.746, 2.667, 13.876], [9.967, 6.659, 16.116], [5.439, 7.756, 18.872], [2.03, 10.418, 18.953]]}, "run_times": ["melt and quench of 2 cells with the learned potential PET-MAD, 64 runs (169 atoms): 3,051 to 6,367 s each on 4 vCPUs (AMD EPYC).", "r²SCAN relaxation, 128 runs (169 atoms): 98 to 828 s each on 16 vCPUs (AMD EPYC, Intel Xeon).", "HSE06 single point, 3 runs (169 atoms): 492 to 898 s each on 16 vCPUs (AMD EPYC, Intel Xeon)."]}